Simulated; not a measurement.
{"what": "The passage of one Mg atom through hexagonal bilayer SiO₂ with no defect.", "series": ["Metals through hexagonal bilayer SiO₂ with no defect (the metal changes)", "Mg through openings in hexagonal bilayer SiO₂ (the opening changes)", "Mg through sheets with no defect (the sheet changes)"], "method": "Plane-wave PAW DFT in our DFT code, with a smooth cutoff about 540 eV, Gaussian smearing of 0.01 eV, a dipole correction and a search for lower electronic states at each minimum and top. Structures, and every value that names no other method, are from r²SCAN+rVV10 on Γ alone, at its own lattice constant. The values of HSE06+rVV10, rev-vdW-DF2, RPBE are single points at those structures, and not their own minima or saddles. HSE06's rVV10 has our DFT code's own fitted damping. RPBE has no dispersion. The periodic cell is neutral, with one guest, and the sheet free-standing, with no substrate, metal film or field. Energies are static, with no zero-point or thermal terms, and with collinear spin and no spin–orbit coupling.", "search": "The learned potential PET-MAD-S 1.6 proposed the structures: it dropped the atom on up to ten spots of each face (or of one, where they're alike) and put it at 16 random places in the sheet, all within 3.2 Å of the cell's middle, and relaxed 6 ways through, of which 1 had its minima relaxed in DFT. The minima and tops given here were then relaxed in r²SCAN+rVV10, with every atom free and the cell fixed, the tops by a climbing elastic band. The atom was also dropped on any of the usual sites that those lacked in r²SCAN+rVV10 itself. The path is the lowest over all those hops, which may be joined through copies by symmetry. Hops that looked far lower than the highest weren't climbed. No path was tried on which the atom stays behind in place of one of the sheet's, so a lower route may exist.", "lab_check": "The barriers are unchecked, as we found no measured one for a metal's passage through a known opening. Against related measurements, mostly on supported sheets or bulk crystals, r²SCAN+rVV10 missed two of our marks. Taking a top under the free atom's energy plus 0.3 eV as passable, it gave 4 of 5 reported outcomes (3 of them inferred with DFT's help), but not the only one that was blocked, Au at bilayer silica. For K on graphene it gave a binding 46% (0.46 eV) stronger, and a height just over 7% lower, than those on graphite, against marks of 25% and 7%. It met our marks on 6 bond lengths in graphene's holes (1.2% off on average; 4 are EXAFS fits of N-doped carbon powders) and on adatoms' sites and magnetism (5 of 6 right, but not Co's site).", "known_errors": "The search can miss a lower path or minimum. A second one, with other random starts and twice the effort, moved 5 of 58 random cases' barriers by over 0.1 eV: one down by 0.4 eV (53%), and four up by 8 to 14%. Another learned potential led DFT to a barrier over 0.1 eV lower in 2 of 27 (by 4 to 5%), and to such a deeper minimum in 1 of 28 (by 7% of its binding). Cells about twice as large moved 10 barriers by 0.05 eV on average (1.5% of their mean, but 45% of the smallest), and their binding energies by up to 7%, though the cases that depend most on the k-mesh weren't among them. In 4 cases VASP, on the same structures, differed by up to 0.02 eV in the barrier (at most 8%) and up to 0.13 eV in the binding energy (29% of that one).", "definitions": "A minimum counts if the guest has pulled none of the sheet's atoms from its place, or else only where no other was found. A landing is the lowest such one that an atom dropped from that side relaxed into, which can lie within the sheet, or at which the proposed paths stopped at over 2.6 Å from the middle on that side, if the way from there has the same top. A barrier is the path's top over that landing, so it leaves out the energy to get away again afterwards. The binding energy is the free atom's and the empty sheet's, less that of the deepest minimum that counts, which needn't lie on the path. A height is over the sheet's middle plane, as that lies about the atom. The solid metal is hcp Mg.", "empty_sheet": {"cell": "Si28O56", "unstrained_lattice_constant_A": 5.262, "faces_are_alike": true, "widest_straight_channel_radius_to_the_nuclei_A": 2.62, "cell_moment_muB": {"r²SCAN+rVV10": 0.0, "HSE06+rVV10": 0.0, "rev-vdW-DF2": 0.0, "RPBE": 0.0}, "highest_filled_and_lowest_empty_level_from_the_upper_vacuum_eV": {"r²SCAN+rVV10": [-8.43, -2.34], "HSE06+rVV10": [-9.31, -2.25]}}, "free_atom_moment_muB": {"r²SCAN+rVV10": 0.0, "HSE06+rVV10": 0.0, "rev-vdW-DF2": 0.0, "RPBE": 0.0}, "energies": {"barrier_from_above_eV": {"r²SCAN+rVV10": 1.32, "HSE06+rVV10": 1.33, "rev-vdW-DF2": 1.32, "RPBE": 1.79}, "binding_energy_eV": {"r²SCAN+rVV10": 0.11, "HSE06+rVV10": 0.13, "rev-vdW-DF2": 0.12, "RPBE": -0.05}, "top_over_the_free_atom_eV": {"r²SCAN+rVV10": 1.21, "HSE06+rVV10": 1.19, "rev-vdW-DF2": 1.2, "RPBE": 1.84}, "deepest_minimum_over_the_solid_metal_eV": {"r²SCAN+rVV10": 1.7}, "top_over_the_solid_metal_eV": {"r²SCAN+rVV10": 3.02}}, "agreement": {"barrier_from_above": "The 4 functionals span 0.47 eV (36% of r²SCAN+rVV10's value), and agree on the sign.", "binding_energy": "The 4 functionals span 0.18 eV (164% of r²SCAN+rVV10's value), and differ in sign.", "top_over_the_free_atom": "The 4 functionals span 0.65 eV (54% of r²SCAN+rVV10's value), and agree on the sign."}, "rates": {"about": "log₁₀ of the passages a second of an atom at the upper landing, by Arrhenius's law with an assumed, and not calculated, attempt frequency of 10¹³ per second. It leaves out getting away on the far side, and the atom's leaving by easier ways.", "at_100_C": {"r²SCAN+rVV10": -4.8, "HSE06+rVV10": -5.0, "rev-vdW-DF2": -4.8, "RPBE": -11.2, "spread_in_decades": 6.3}, "at_400_C": {"r²SCAN+rVV10": 3.1, "HSE06+rVV10": 3.0, "rev-vdW-DF2": 3.1, "RPBE": -0.4, "spread_in_decades": 3.5}}, "landing_from_above": {"height_A": 5.23, "nearest_neighbours_A": {"O": [4.03, 4.03, 4.03, 4.07, 4.07, 4.07], "Si": [4.72, 4.72, 4.72, 4.72, 4.72, 4.72]}, "guest_hirshfeld_moment_muB": 0.0, "guest_bader_charge_e": 0.06, "largest_move_of_a_sheet_atom_A": 0.04, "cell_moment_muB": {"r²SCAN+rVV10": 0.0, "HSE06+rVV10": 0.0, "rev-vdW-DF2": 0.0, "RPBE": 0.0}, "highest_filled_and_lowest_empty_level_from_the_upper_vacuum_eV": {"r²SCAN+rVV10": [-4.77, -2.38], "HSE06+rVV10": [-4.98, -2.28]}}, "top_of_the_path": {"height_A": 1.88, "nearest_neighbours_A": {"O": [2.67, 2.67, 2.67, 2.67, 2.67, 2.67], "Si": [3.08, 3.08, 3.08, 3.08, 3.08, 3.08]}, "guest_hirshfeld_moment_muB": 0.0, "guest_bader_charge_e": 0.61, "largest_move_of_a_sheet_atom_A": 0.08, "cell_moment_muB": {"r²SCAN+rVV10": 0.0, "HSE06+rVV10": 0.0, "rev-vdW-DF2": 0.0, "RPBE": 0.0}, "highest_filled_and_lowest_empty_level_from_the_upper_vacuum_eV": {"r²SCAN+rVV10": [-3.81, -2.01], "HSE06+rVV10": [-4.14, -1.93]}, "energy_of_bending_the_sheet_alone_eV": 0.17}, "path": {"about": "From above to below, in r²SCAN+rVV10. Energies count from the landing from above, and the images' include the smearing's entropy.", "steps": [{"minimum_eV": 0.0, "height_A": 5.23, "nearest_neighbours_A": {"O": [4.03, 4.03, 4.03, 4.07, 4.07, 4.07], "Si": [4.72, 4.72, 4.72, 4.72, 4.72, 4.72]}}, {"hop": "climbed", "top_eV": 1.32, "images_height_A": [5.23, 4.55, 3.91, 3.29, 2.56, 1.88, 1.17, 0.58, -0.0], "images_eV": [0.0, 0.06, 0.29, 0.69, 1.16, 1.32, 1.18, 0.93, 0.79], "images_cell_moment_muB": [0, 0, 0, 0, 0, 0, 0, 0, 0]}, {"minimum_eV": 0.79, "height_A": -0.0, "nearest_neighbours_A": {"O": [3.11, 3.11, 3.11, 3.11, 3.11, 3.11], "Si": [3.45, 3.45, 3.45, 3.45, 3.45, 3.45]}}, {"hop": "climbed", "top_eV": 1.32, "images_height_A": [-0.0, -0.57, -1.23, -1.88, -2.49, -3.27, -3.94, -4.66, -5.23], "images_eV": [0.79, 0.93, 1.2, 1.32, 1.19, 0.72, 0.27, 0.04, 0.0], "images_cell_moment_muB": [0, 0, 0, 0, 0, 0, 0, 0, 0]}, {"minimum_eV": 0.0, "height_A": -5.23, "nearest_neighbours_A": {"O": [4.03, 4.03, 4.03, 4.07, 4.07, 4.07], "Si": [4.72, 4.72, 4.72, 4.72, 4.72, 4.72]}}]}, "structures": {"about": "Cartesian positions in Å, from r²SCAN+rVV10, of the guest and of 24 of the sheet's atoms about its way.", "cell": [[13.155, 4.557, 0.0], [-10.524, 9.114, 0.0], [0.0, 0.0, 18.0]], "empty": ["Si 0.00 3.04 1.61", "O 0.00 3.04 0.00", "Si 0.00 3.04 -1.61", "Si 2.63 1.52 1.61", "O 2.63 1.52 0.00", "Si 2.63 1.52 -1.61", "O 1.32 2.29 2.15", "O 1.31 2.26 -2.15", "O 2.62 0.00 2.15", "O 2.65 0.00 -2.15", "O -1.31 2.27 2.15", "O -1.32 2.29 -2.15", "Si -2.63 -1.52 1.61", "O -2.63 -1.52 0.00", "Si -2.63 -1.52 -1.61", "O -1.31 -2.27 2.15", "O -1.32 -2.29 -2.15", "Si -2.63 1.52 1.61", "O -2.63 1.52 0.00", "Si -2.63 1.52 -1.61", "O -2.64 0.00 2.15", "O -2.62 0.00 -2.15", "O 1.32 -2.29 2.15", "O 1.31 -2.26 -2.15"], "landing_from_above": ["Mg 0.00 0.00 5.23", "Si 0.00 3.04 1.61", "O 0.00 3.04 0.00", "Si 0.00 3.04 -1.61", "Si 2.63 1.52 1.61", "O 2.63 1.52 0.00", "Si 2.63 1.52 -1.61", "O 1.30 2.25 2.15", "O 1.30 2.25 -2.15", "O 2.66 0.00 2.15", "O 2.66 0.00 -2.15", "O -1.33 2.30 2.15", "O -1.33 2.30 -2.15", "Si -2.63 -1.52 1.61", "O -2.63 -1.52 0.00", "Si -2.63 -1.52 -1.61", "O -1.33 -2.30 2.15", "O -1.33 -2.30 -2.15", "Si -2.63 1.52 1.61", "O -2.63 1.52 0.00", "Si -2.63 1.52 -1.61", "O -2.60 0.00 2.15", "O -2.60 0.00 -2.15", "O 1.30 -2.25 2.15", "O 1.30 -2.25 -2.15"], "top_of_the_path": ["Mg 0.00 0.00 1.88", "Si -0.01 3.07 1.60", "O 0.00 3.11 0.00", "Si 0.00 3.05 -1.61", "Si 2.65 1.54 1.60", "O 2.69 1.56 0.00", "Si 2.64 1.52 -1.61", "O 1.32 2.30 2.16", "O 1.32 2.28 -2.13", "O 2.66 0.00 2.16", "O 2.64 0.00 -2.13", "O -1.33 2.30 2.15", "O -1.32 2.28 -2.13", "Si -2.65 -1.54 1.60", "O -2.69 -1.56 0.00", "Si -2.64 -1.52 -1.61", "O -1.33 -2.31 2.16", "O -1.32 -2.29 -2.13", "Si -2.66 1.53 1.60", "O -2.70 1.55 0.00", "Si -2.64 1.52 -1.61", "O -2.66 0.00 2.15", "O -2.64 0.00 -2.13", "O 1.33 -2.30 2.16", "O 1.32 -2.28 -2.13"]}, "run_times": ["relaxation with r²SCAN+rVV10 in our DFT code (12 atoms): 12 s on 8 vCPUs (AMD EPYC).", "starting structures, relaxed by the learned potential PET-MAD-S 1.6 (84 atoms): 62 s on 4 vCPUs (AMD EPYC).", "r²SCAN+rVV10 relaxations in our DFT code, with searches for lower electronic states, 9 runs (84 to 85 atoms): 29 to 183 s each on 16 vCPUs (AMD EPYC).", "a search for resting places and paths, by the learned potential PET-MAD-S 1.6 (85 atoms): 462 s on 8 vCPUs (AMD EPYC).", "r²SCAN+rVV10 climbing elastic band in our DFT code, with a search for lower electronic states at its top, 2 runs (85 atoms): 327 to 392 s each on 16 vCPUs (Intel Xeon).", "single points in our DFT code, with searches for lower electronic states, by r²SCAN+rVV10, rev-vdW-DF2, RPBE, 4 runs (1 to 85 atoms): 46 to 169 s each on 16 vCPUs (AMD EPYC).", "HSE06+rVV10 single point in our DFT code, started from r²SCAN+rVV10's, with searches for lower electronic states, 4 runs (1 to 85 atoms): 12 to 42 s each on one H200.", "single points in our DFT code, with searches for lower electronic states, by r²SCAN+rVV10 (84 atoms): 35 s on 16 vCPUs (AMD EPYC).", "r²SCAN+rVV10 relaxation of the solid metal in our DFT code (2 atoms): 24 s on 8 vCPUs (AMD EPYC)."]}